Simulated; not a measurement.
{"step": "RuF5* → RuF4* + F*", "covered_by": "B*, 24 in the cell, or 23.6 a nm²", "face": "Ru(0001)", "about": "Part of a network of reactions for the thermal atomic layer deposition of Ru on itself. The slab was cut from the crystal at rev-vdW-DF2's lattice (a = 2.711, c = 4.276 Å), and is 6.4 Å thick, with its lowest 50% of atoms held. In rev-vdW-DF2's tests of this slab with Cl, CO and an adatom, a finer k-mesh than the energies' moved an energy of adsorption by up to 0.01 eV (0.5%), a wider cell (where the site was the same) by 0.01 eV (0.6%), and more held layers by 0.07 eV (3.3%), where the percentages are of those energies' mean size.", "method": "Plane-wave PAW DFT in our DFT code. rev-vdW-DF2 made the structures and vibrations, from starts that learned potentials proposed, and r²SCAN+rVV10, optB88-vdW and RPBE are single points on those structures. optB88-vdW is close kin to rev-vdW-DF2, so their agreement shows little. RPBE has no dispersion, so it binds large fragments too weakly, to the slab and to each other. A star marks what is adsorbed. Energies are electronic, with no zero-point energy unless they say so. PET-MAD ran with D3 dispersion. The slab is Ru64, with its lowest 32 atoms held, in a cell of 1.02 nm² by 25 Å, with a dipole correction. Its k-mesh is 2×2 shifted for structures and 3×3 shifted for energies, which are extrapolated from a Gaussian smearing of 0.2 eV. Each energy had a search for lower electronic states. rev-vdW-DF2's also tested for a magnet, and the other methods have spin only where it found one. In a bond or a structure the slab's atoms are marked (s) and the layer's (l), and z is from the slab's highest atom under the layer alone. Atoms count as bonded within 1.22 times the sum of their covalent radii plus 0.1 Å, and hollows of different stacking aren't told apart. Wavenumbers are with the slab held still, so by the reduced mass the stretch of a bond to one of its atoms is too low, by up to about half where that atom is much the lighter. The layer is held still too, so the stretch of a heavy atom's bond to one of its light atoms can be several times too low. The layer serves as the surface. Its atoms stay near their places in the lowest arrangement found in which all touch the slab, and none of the slab's moves by over about 1.8 Å. Each energy is taken against that layer alone. Whatever the equation names is added to the whole layer. Whether such a layer would form, or last at a process's temperature, isn't tested here. Each reactant and product is at its lowest found, in a cell of its own with the whole layer.", "the_layer_alone_in_rev-vdW-DF2": {"copies_by_their_bonds": {"B to 3 Ru": 14, "B to 2 Ru": 7, "B to 1 Ru": 3}, "contacts_of_bonding_length_between_copies": {"B–B": 40}}, "search": "The learned potential PET-MAD began 18 scans and 40 guesses with the bonds half made, and refined the lowest. DFT tried 4 of its lowest paths, and a lower one may exist. Moves between sites are taken to be faster than the step.", "known_errors": ["Against 15 barriers of small molecules on Ru, Rh, Ir and NiAl, derived from measurements (three are those of functionals that match molecular beams, one of them RPBE), the mean absolute error was 0.41 eV (46% of the mean size) in rev-vdW-DF2, 0.50 (55%) in r²SCAN+rVV10, 0.35 (39%) in optB88-vdW and 0.16 (18%) in RPBE. On average rev-vdW-DF2 put the 7 from the gas 0.56 eV (77%) too low, the 5 splittings on the surface 0.29 eV (31%) too low and the 3 recombinations 0.28 eV (22%) too high. In rev-vdW-DF2, 29 differences between them of over 0.2 eV (0.87 on average) were 58% off, and 86% had the right sign. So rev-vdW-DF2 missed our pass mark (0.2 eV and 25%, with differences under 50% off and 85% right in sign). RPBE met it. Trends between faces are barely tested. No measured case had a halogen, a precursor or a large ligand, or was on Mo or a silicide.", "In all 26 whole reactions that were checked against tabulated enthalpies (of metal halides, carbonyls and RuO₄), all four methods put the way from the gaseous precursor to the film too far uphill, by a mean 1.6 to 1.9 eV a molecule (47% to 57% of the mean size). Their spread doesn't show this error, and how it's shared among the steps is unknown.", "That check is of clean faces. Among spectators only two values were checked, water's binding among O on Ru and CO's barrier to burning among O on Rh (with 0.44 of a layer, against the measured 0.5), and the mean absolute error was 0.18 eV (20% of the mean size) in rev-vdW-DF2, 0.33 (37%) in r²SCAN+rVV10, 0.18 (21%) in optB88-vdW and 0.27 (30%) in RPBE. These are too few for a pass.", "A lower arrangement may exist. A fragment that is no step's reactant has seldom had such a start.", "Of 161 random states and tops on covered faces, a search twice as long from another seed found one lower by over 0.1 eV for 29 (18%), by 1.12 eV at most, and only a higher one for 25. It found one for 1 of the 2 that had none.", "In 14 random cases with no spin in the narrower cells, VASP's r²SCAN+rVV10 gave the saddles' heights over their two ends within 0.008 eV of this program's on average (1.0% of their mean size), and 0.04 eV at worst."], "outcome": "On the lowest proposed path DFT found no saddle, and its start relaxed straight to the products. The top is no stationary point: DFT relaxed it with its reacting coordinates held where PET-MAD's path was highest, and with springs on any other bond within the adsorbate that was about to part.", "in_rev-vdW-DF2": {"apart": {"RuF5*": "Ru to 2 B; F to 1 B (×4)", "F*": "F to 1 B"}, "along_the_path": {"top": {"eV_against_the_top_on_the_structures_mesh": 0.0, "parting_Ru1–F4_Å": 2.33, "bonded": "Ru to 3 B and 1 Ru; F to 1 B (×4)"}, "after": {"eV_against_the_top_on_the_structures_mesh": -1.13, "parting_Ru1–F4_Å": 3.3, "bonded": "Ru to 3 B and 1 Ru; F to 1 B (×4)"}}, "at_the_top": {"bonds_to_the_slab_Å": {"Ru1–B(l)": [2.02, 2.26, 2.28], "Ru1–Ru(s)": [3.05], "F3–B(l)": [1.41], "F4–B(l)": [1.39], "F5–B(l)": [1.4], "F6–B(l)": [1.42]}, "own_bonds_Å": {"Ru1–F2": 1.89, "Ru1–F3": 2.28, "Ru1–F4": 2.33, "Ru1–F5": 2.27, "Ru1–F6": 2.28}, "bader_charge_e": -2.79, "bader_charges_e": {"Ru1": 0.96, "F2": -0.55, "F3": -0.81, "F4": -0.81, "F5": -0.79, "F6": -0.79}, "work_function_eV": {"the_layer_alone": 5.31, "with_it": 6.11}, "moment_of_the_cell_μB": 0.97, "wavenumbers_cm-1": "25 95 121 149 167 189 200 209 217 235 257 267 309 583 594 602 625 639", "structure_Å": "Ru1 0.00 0.00 2.86; F2 0.05 0.02 4.75; F3 2.02 1.05 2.70; F4 -2.23 -0.03 3.53; F5 0.85 -2.10 3.00; F6 -0.81 2.08 3.29; Ru(s) 0.30 0.04 -0.18; B(l) 1.85 0.21 1.59; B(l) 1.33 -1.53 1.82; B(l) -1.08 -0.57 1.26; B(l) -2.77 -0.10 2.25; B(l) -1.41 2.62 2.12"}}, "notes": ["Past the top further bonds part, to give RuF3* + 2 F*, so the path doesn't end at the equation's products.", "Where a top lies below the reactants or the products, the barrier is only the rise to the higher of those."], "doubts": ["Some of these results are doubtful; see the notes after them."], "notes_on_the_results": {"doubts": ["RuF5* moves an atom of the slab or the layer by 1.47 Å, so it doesn't simply lie on the face as that was cut.", "In rev-vdW-DF2 3 of 5 starts of RuF5* didn't stay as they were. The lowest of those became RuF* + 4 F*, 3.31 eV below the given state, which may be short-lived.", "On PET-MAD 16 of 112 starts of RuF5* broke up, so it may split as it lands. Its state is only the lowest that stayed whole.", "F* moves an atom of the slab or the layer by 1.22 Å, so it doesn't simply lie on the face as that was cut.", "The top moves an atom of the slab or the layer by 1.0 Å, so it doesn't simply lie on the face as that was cut."]}, "run_times": ["a search for a fragment's layers with the learned potential PET-MAD (88 atoms): 1,464 s on 16 vCPUs (AMD EPYC).", "anneals by molecular dynamics, and relaxations with a learned potential, and not DFT (88 atoms): 87 s on one shared H100.", "relaxations with a learned potential, and not DFT (88 atoms): 2 s on one shared H100.", "rev-vdW-DF2 relaxation of a slab in our DFT code, 5 runs (88 atoms): 61 to 294 s each on 16 vCPUs (AMD EPYC, Intel Xeon).", "rev-vdW-DF2 single point on a slab in our DFT code, with a search for lower electronic states, 4 runs (88 to 94 atoms): 57 to 430 s each on 16 vCPUs (AMD EPYC, Intel Xeon).", "a search for a fragment's poses with the learned potential PET-MAD (94 atoms): 2,445 s on 16 vCPUs (Intel Xeon).", "a search for a step's saddles with the learned potential PET-MAD (94 atoms): 1,468 s on 16 vCPUs (Intel Xeon).", "rev-vdW-DF2 search for a saddle and its ends in our DFT code, with the learned potential PET-MAD choosing the steps (94 atoms): 7,177 s on 16 vCPUs (Intel Xeon).", "r²SCAN+rVV10 single point on a slab in our DFT code, with a search for lower electronic states, 2 runs (88 to 94 atoms): 493 to 688 s each on 16 vCPUs (Intel Xeon).", "optB88-vdW single point on a slab in our DFT code, with a search for lower electronic states, 2 runs (88 to 94 atoms): 52 to 267 s each on 16 vCPUs (AMD EPYC, Intel Xeon).", "RPBE single point on a slab in our DFT code, with a search for lower electronic states, 2 runs (88 to 94 atoms): 123 to 376 s each on 16 vCPUs (Intel Xeon).", "rev-vdW-DF2 force constants of an adsorbate by finite differences in our DFT code (94 atoms): 1,937 s on 16 vCPUs (Intel Xeon)."]}